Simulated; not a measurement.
{"formula": "Tl4TeSe5", "space_group": "I4/m", "property": "Bader charges", "method": {"name": "r²SCAN+rVV10, with Bader's analysis of the density", "program": "our DFT code", "known_error": "In our tests on over 100 crystals, our DFT code's and VASP's mean charges of an element differed by 0.01 e in the median, and by about 0.3 e at most, in perchlorates, where our DFT code's match a calculation with all the electrons."}, "notes": ["A Bader charge is not an oxidation state: in a salt it's usually smaller, and in an alloy it also counts how the atoms share the space.", "Our own script averages the atoms' charges, and gives any maximum of the density on a bond between two like atoms of a non-metal or metalloid to those atoms.", "Electrons between the atoms, as in an electride, count as an atom's unless the density has a maximum there.", "The values leave out spin–orbit coupling."], "values": {"mean_charges_e": {"Tl": 0.6, "Te": 0.68, "Se": -0.61}, "mean_basin_volumes_Å3": {"Tl": 25.9, "Te": 25.2, "Se": 28.8}}, "structure": {"cell": {"a": 9.577, "c": 5.945}, "sites": [["Tl", "8h", 0.1964, 0.4083, 0], ["Te", "2a", 0, 0, 0], ["Se", "2b", 0, 0, 0.5], ["Se", "8h", 0.0987, 0.7192, 0]], "relaxed_in": "r²SCAN+rVV10", "starting_structure": "a calculated one from the Alexandria database"}, "ground_state": {"method": "r²SCAN+rVV10", "program": "our DFT code", "energy_above_hull_meV_per_atom": 41, "magnetic_order": "none"}, "run_times": {"this_property": ["Our DFT code, r²SCAN+rVV10 single point with Bader charges (10 atoms, 320 k-points): 21 s on 16 vCPUs (Intel Xeon)."]}}